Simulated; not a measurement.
{"series": "The ions of TiCl2(OH)ₙ, in the gas", "what_changes": "the number of OH ligands, n", "about": "These values are gathered from the members' own records, and the series may have further members that aren't given here. A pair of members is compared in the methods that have both. The methods disagree on it if two put it in opposite orders, each by more than any stated margin, and it's otherwise too close to tell if one is within that margin. Signs are counted likewise. A percentage is null where the mean size is within the margin. Agreement between methods doesn't show that they're right.", "quantities": [{"quantity": "the vertical ionisation energy, in eV", "methods_and_checks": ["Single points in PySCF, in a triple-zeta basis with diffuse functions (quadruple zeta for CCSD(T)), on ωB97X-D3(BJ) structures, with a shared spin–orbit shift and, unless the value is vertical, zero-point energy. A member may never have been made. The check that follows covers only the members that are marked as within it. On 24 measured vertical ionisation energies of transition metals' compounds (d⁰ and d¹⁰ halides and oxides, metallocenes and two carbonyls), ωB97M-V is off by a mean of 0.22 eV (2.3%), which passes the limit of 5% that was set beforehand, as do its trends."], "members": [{"member": "TiCl2(OH)", "note": "CCSD(T) is unsure, since its triples move it by 0.74 eV for this value.", "ωB97M-V": 8.97, "PBE0-D3(BJ)": 8.79, "r²SCAN-D4": 8.44, "B2GP-PLYP-D3(BJ)": 8.59, "CCSD(T)": 8.7}, {"member": "TiCl2(OH)2", "ωB97M-V": 11.29, "PBE0-D3(BJ)": 10.97, "r²SCAN-D4": 10.75, "B2GP-PLYP-D3(BJ)": 11.17, "CCSD(T)": 11.29}], "agreement": {"margin": 0.05, "all methods": {"on_each_member's_sign": {"agree": 2, "disagree": 0}, "on_each_pair's_order": {"agree": 1, "disagree": 0}}, "PBE0-D3(BJ) against ωB97M-V": {"on_each_member's_sign": {"agree": 2, "disagree": 0}, "on_each_pair's_order": {"agree": 1, "disagree": 0}, "mean_difference": -0.25, "mean_absolute_difference_as_percent_of_the_mean_size": 2.5, "mean_absolute_difference_in_changes_between_members_as_percent_of_their_mean_size": 6.0}, "r²SCAN-D4 against ωB97M-V": {"on_each_member's_sign": {"agree": 2, "disagree": 0}, "on_each_pair's_order": {"agree": 1, "disagree": 0}, "mean_difference": -0.535, "mean_absolute_difference_as_percent_of_the_mean_size": 5.3, "mean_absolute_difference_in_changes_between_members_as_percent_of_their_mean_size": 0.4}, "B2GP-PLYP-D3(BJ) against ωB97M-V": {"on_each_member's_sign": {"agree": 2, "disagree": 0}, "on_each_pair's_order": {"agree": 1, "disagree": 0}, "mean_difference": -0.25, "mean_absolute_difference_as_percent_of_the_mean_size": 2.5, "mean_absolute_difference_in_changes_between_members_as_percent_of_their_mean_size": 11.2}, "CCSD(T) against ωB97M-V": {"on_each_member's_sign": {"agree": 2, "disagree": 0}, "on_each_pair's_order": {"agree": 1, "disagree": 0}, "mean_difference": -0.135, "mean_absolute_difference_as_percent_of_the_mean_size": 1.3, "mean_absolute_difference_in_changes_between_members_as_percent_of_their_mean_size": 11.6}}}, {"quantity": "the adiabatic ionisation energy, in eV", "methods_and_checks": ["Single points in PySCF, in a triple-zeta basis with diffuse functions (quadruple zeta for CCSD(T)), on ωB97X-D3(BJ) structures, with a shared spin–orbit shift and, unless the value is vertical, zero-point energy. A member may never have been made. Each ion has the lowest form that any start reached. Other isomers weren't searched for, and may lie lower. The check that follows covers only the members that are marked as within it. On 23 measured adiabatic ionisation energies of transition metals' compounds (small oxides, carbonyls, Cp compounds and three monofluorides), ωB97M-V is off by a mean of 0.22 eV (2.9%), which passes the limit of 5% that was set beforehand, as do its trends."], "members": [{"member": "TiCl2(OH)", "note": "CCSD(T) is unsure, since its triples move it by 0.64 eV for this value.", "ωB97M-V": 8.68, "PBE0-D3(BJ)": 8.5, "r²SCAN-D4": 8.21, "B2GP-PLYP-D3(BJ)": 8.36, "CCSD(T)": 8.45}, {"member": "TiCl2(OH)2", "ωB97M-V": 10.54, "PBE0-D3(BJ)": 10.39, "r²SCAN-D4": 10.38, "B2GP-PLYP-D3(BJ)": 10.52, "CCSD(T)": 10.63}], "agreement": {"margin": 0.05, "all methods": {"on_each_member's_sign": {"agree": 2, "disagree": 0}, "on_each_pair's_order": {"agree": 1, "disagree": 0}}, "PBE0-D3(BJ) against ωB97M-V": {"on_each_member's_sign": {"agree": 2, "disagree": 0}, "on_each_pair's_order": {"agree": 1, "disagree": 0}, "mean_difference": -0.165, "mean_absolute_difference_as_percent_of_the_mean_size": 1.7, "mean_absolute_difference_in_changes_between_members_as_percent_of_their_mean_size": 1.6}, "r²SCAN-D4 against ωB97M-V": {"on_each_member's_sign": {"agree": 2, "disagree": 0}, "on_each_pair's_order": {"agree": 1, "disagree": 0}, "mean_difference": -0.315, "mean_absolute_difference_as_percent_of_the_mean_size": 3.3, "mean_absolute_difference_in_changes_between_members_as_percent_of_their_mean_size": 16.7}, "B2GP-PLYP-D3(BJ) against ωB97M-V": {"on_each_member's_sign": {"agree": 2, "disagree": 0}, "on_each_pair's_order": {"agree": 1, "disagree": 0}, "mean_difference": -0.17, "mean_absolute_difference_as_percent_of_the_mean_size": 1.8, "mean_absolute_difference_in_changes_between_members_as_percent_of_their_mean_size": 16.1}, "CCSD(T) against ωB97M-V": {"on_each_member's_sign": {"agree": 2, "disagree": 0}, "on_each_pair's_order": {"agree": 1, "disagree": 0}, "mean_difference": -0.07, "mean_absolute_difference_as_percent_of_the_mean_size": 1.7, "mean_absolute_difference_in_changes_between_members_as_percent_of_their_mean_size": 17.2}}}, {"quantity": "the adiabatic electron affinity, in eV", "methods_and_checks": ["Single points in PySCF, in a triple-zeta basis with diffuse functions (quadruple zeta for CCSD(T)), on ωB97X-D3(BJ) structures, with a shared spin–orbit shift and, unless the value is vertical, zero-point energy. A member may never have been made. Each ion has the lowest form that any start reached. Other isomers weren't searched for, and may lie lower. The check that follows covers only the members that are marked as within it. On 36 measured adiabatic electron affinities of transition metals' compounds (mostly oxides and carbonyls, with only two halides), ωB97M-V is off by a mean of 0.20 eV (9.8%), which passes the limit of 12% that was set beforehand, as do its trends."], "members": [{"member": "TiCl2(OH)", "note": "TiCl2(OH)⁻ keeps 1 imaginary mode, of up to 96i cm⁻¹, which pushing the atoms that way didn't remove.", "ωB97M-V": 1.45, "PBE0-D3(BJ)": 1.36, "r²SCAN-D4": 1.2, "B2GP-PLYP-D3(BJ)": 1.32, "CCSD(T)": 1.28}, {"member": "TiCl2(OH)2", "ωB97M-V": 2.02, "PBE0-D3(BJ)": 1.79, "r²SCAN-D4": 1.44, "B2GP-PLYP-D3(BJ)": 1.71, "CCSD(T)": 1.76}], "agreement": {"margin": 0.05, "all methods": {"on_each_member's_sign": {"agree": 2, "disagree": 0}, "on_each_pair's_order": {"agree": 1, "disagree": 0}}, "PBE0-D3(BJ) against ωB97M-V": {"on_each_member's_sign": {"agree": 2, "disagree": 0}, "on_each_pair's_order": {"agree": 1, "disagree": 0}, "mean_difference": -0.16, "mean_absolute_difference_as_percent_of_the_mean_size": 9.2, "mean_absolute_difference_in_changes_between_members_as_percent_of_their_mean_size": 24.6}, "r²SCAN-D4 against ωB97M-V": {"on_each_member's_sign": {"agree": 2, "disagree": 0}, "on_each_pair's_order": {"agree": 1, "disagree": 0}, "mean_difference": -0.415, "mean_absolute_difference_as_percent_of_the_mean_size": 23.9, "mean_absolute_difference_in_changes_between_members_as_percent_of_their_mean_size": 57.9}, "B2GP-PLYP-D3(BJ) against ωB97M-V": {"on_each_member's_sign": {"agree": 2, "disagree": 0}, "on_each_pair's_order": {"agree": 1, "disagree": 0}, "mean_difference": -0.22, "mean_absolute_difference_as_percent_of_the_mean_size": 12.7, "mean_absolute_difference_in_changes_between_members_as_percent_of_their_mean_size": 31.6}, "CCSD(T) against ωB97M-V": {"on_each_member's_sign": {"agree": 2, "disagree": 0}, "on_each_pair's_order": {"agree": 1, "disagree": 0}, "mean_difference": -0.215, "mean_absolute_difference_as_percent_of_the_mean_size": 12.4, "mean_absolute_difference_in_changes_between_members_as_percent_of_their_mean_size": 15.8}}}, {"quantity": "the peak of the total cross section for ionisation by electrons, in Å²", "methods_and_checks": ["The binary-encounter-Bethe (BEB) model, on PySCF's Hartree–Fock orbitals with its threshold moved to DFT's ionisation energy, or on G₀W₀'s levels from ωB97X-D3(BJ). Both have core potentials beyond Ne. On 1 measured peak cross section of a transition metal's compound, BEB on Hartree–Fock's levels is off by 0.30 Å² (2.0%), but that is too few to judge."], "members": [{"member": "TiCl2(OH)", "BEB on Hartree–Fock's levels": 11.0, "BEB on G₀W₀'s levels": 12.5}, {"member": "TiCl2(OH)2", "BEB on Hartree–Fock's levels": 12.3, "BEB on G₀W₀'s levels": 14.3}], "agreement": {"BEB on G₀W₀'s levels against BEB on Hartree–Fock's levels": {"on_each_member's_sign": {"agree": 2, "disagree": 0}, "on_each_pair's_order": {"agree": 1, "disagree": 0}, "mean_difference": 1.75, "mean_absolute_difference_as_percent_of_the_mean_size": 15.0, "mean_absolute_difference_in_changes_between_members_as_percent_of_their_mean_size": 38.5}}}, {"quantity": "the mean static electronic polarisability, in Å³", "methods_and_checks": ["ωB97M-V without its VV10 term, in PySCF, with all electrons in x2c-TZVPPall and diffuse functions. The polarisability is the electronic part alone, from the dipole in small static fields. The check that follows covers only the members that are marked as within it. On 16 measured polarisabilities (of hydrides, halides, three metallocenes and OsO4), ωB97M-V is off by a mean of 0.31 Å³ (3.6%), which passes the limit of 6% that was set beforehand, as do its trends."], "members": [{"member": "TiCl2(OH)", "ωB97M-V": 9.96}, {"member": "TiCl2(OH)2", "ωB97M-V": 11.0}]}]}